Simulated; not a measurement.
{"formula": "TaV4Mo5", "space_group": "P4/mmm", "property": "Bader charges", "method": {"name": "r²SCAN, with Bader's analysis of the density", "program": "our DFT code", "known_error": "In our tests on over 100 crystals, our DFT code's and VASP's mean charges of an element differed by 0.01 e in the median, and by about 0.3 e at most, in perchlorates, where our DFT code's match a calculation with all the electrons."}, "notes": ["A Bader charge is not an oxidation state: in a salt it's usually smaller, and in an alloy it also counts how the atoms share the space.", "Our own script averages the atoms' charges, and gives any maximum of the density on a bond between two like atoms of a non-metal or metalloid to those atoms.", "Electrons between the atoms, as in an electride, count as an atom's unless the density has a maximum there.", "The values leave out spin–orbit coupling."], "structure": {"cell": {"a": 3.094, "c": 15.442}, "sites": [["Ta", "1a", 0, 0, 0], ["V", "2g", 0, 0, 0.2048], ["V", "2g", 0, 0, 0.4018], ["Mo", "1d", 0.5, 0.5, 0.5], ["Mo", "2h", 0.5, 0.5, 0.1077], ["Mo", "2h", 0.5, 0.5, 0.304]], "relaxed_in": "r²SCAN", "starting_structure": "a calculated one from the Alexandria database"}, "values": {"mean_charges_e": {"Ta": 0.51, "V": 0.65, "Mo": -0.62}, "mean_basin_volumes_Å3": {"Ta": 15.0, "V": 10.9, "Mo": 17.9}}, "ground_state": {"method": "r²SCAN", "program": "our DFT code", "energy_above_hull_meV_per_atom": 26, "magnetic_order": "none"}, "run_times": {"this_property": ["Our DFT code, r²SCAN single point with Bader charges (10 atoms, 576 k-points): 27 s on 4 vCPUs (AMD EPYC)."]}}